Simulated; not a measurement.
{"formula": "GaPSeS3", "space_group": "P1", "property": "effective masses", "method": {"name": "r²SCAN without spin–orbit coupling or phonons, as the bare bands' conductivity masses, averaged over each edge's carriers at 300 K", "program": "The DFT code and BoltzTraP2 26.3.1", "known_error": "In our tests against HSE06 with spin–orbit coupling, r²SCAN's mean masses were 8% off for the electrons of 12 semiconductors and 13% off for the holes of nine, which were mostly too light."}, "notes": ["A carrier's mass is the harmonic mean over directions.", "The distance to the next band is the least at one k-point, among the states within 0.1 eV of the edge.", "Coordinates of k are in the reciprocal axes of the conventional cell.", "The remaining notes are on the crystal's structure and ground state.", "The gap in r²SCAN is typically 20 to 30% too narrow, by our tests."], "values": {"electron_mass_mₑ": 0.97, "electron_masses_by_direction_mₑ": {"at 11° from the normal to the ab plane": 0.62, "at 16° from a": 1.1, "at 16° from b": 1.7}, "electron_density_of_states_mass_mₑ": 1.1, "effective_density_of_conduction_states_at_300_K_per_cm3": 2.7e+19, "conduction_bottom_at": "zone-boundary point k = (0, 0, 0.5)", "distance_to_the_next_conduction_band_eV": 0.65, "hole_mass_mₑ": 0.99, "hole_masses_by_direction_mₑ": {"at 14° from [1−11]": 0.64, "at 17° from [1−1−1]": 1.1, "at 23° from [110]": 1.8}, "hole_density_of_states_mass_mₑ": 0.99, "effective_density_of_valence_states_at_300_K_per_cm3": 2.5e+19, "valence_top_at": "zone-boundary point k = (0.5, −0.5, 0)", "distance_to_the_next_valence_band_eV": 0.58}, "structure": {"cell": {"a": 5.611, "b": 5.718, "c": 5.937, "alpha": 117.49, "beta": 118.06, "gamma": 90.1}, "sites": [["Ga", "1a", 0, 0, 0], ["P", "1a", 0.2567, 0.7616, 0.5057], ["Se", "1a", 0.8854, 0.4092, 0.2509], ["S", "1a", 0.1543, 0.0935, 0.7446], ["S", "1a", 0.3552, 0.8577, 0.2605], ["S", "1a", 0.5937, 0.6569, 0.7444]], "relaxed_in": "r²SCAN", "starting_structure": "a calculated one from the Open Quantum Materials Database"}, "ground_state": {"method": "r²SCAN", "program": "dft", "energy_above_hull_meV_per_atom": 3, "magnetic_order": "none"}, "run_times": {"this_property": ["r²SCAN single point with band energies (6 atoms, 4×4×4 k-mesh, bands at 197 k-points): 23 s on 4 vCPUs (AMD EPYC).", "r²SCAN single point with band energies, 4 runs (6 atoms, 4×4×4 k-mesh): from 8 s (bands at 320 k-points) to 12 s (bands at 281 k-points) on 16 vCPUs (AMD EPYC), summing to 38 s.", "BoltzTraP2, band interpolation and Boltzmann transport (6 atoms, 3 bands, 703 irreducible k-points): 15 s on 4 vCPUs (Intel Xeon).", "Together these used 13 vCPU-minutes."]}}